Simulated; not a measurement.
{"formula": "NbSe2", "space_group": "P6_3/mmc", "property": "Bader charges", "method": {"name": "r²SCAN+rVV10, with Bader's analysis of the density", "program": "our DFT code", "known_error": "In our tests on over 100 crystals, our DFT code's and VASP's mean charges of an element differed by 0.01 e in the median, and by about 0.3 e at most, in perchlorates, where our DFT code's match a calculation with all the electrons."}, "notes": ["A Bader charge is not an oxidation state: in a salt it's usually smaller, and in an alloy it also counts how the atoms share the space.", "Our own script averages the atoms' charges, and gives any maximum of the density on a bond between two like atoms of a non-metal or metalloid to those atoms.", "Electrons between the atoms, as in an electride, count as an atom's unless the density has a maximum there.", "The remaining notes are on the crystal's structure and ground state.", "r²SCAN+rVV10 can give a metal moments that are too large, or that the real one lacks, and can choose the wrong order."], "caution": "The crystal's structure or ground state is in some doubt; see the notes after the results.", "structure": {"cell": {"a": 3.476, "c": 12.816}, "sites": [["Nb", "2b", 0, 1, 0.25], ["Se", "4f", "-1/3", "1/3", 0.1201]], "relaxed_in": "r²SCAN+rVV10", "starting_structure": "a calculated one from the Alexandria database"}, "values": {"mean_charges_e": {"Nb": 1.53, "Se": -0.76}, "mean_basin_volumes_Å3": {"Nb": 13.9, "Se": 26.6}}, "ground_state": {"method": "r²SCAN+rVV10", "program": "our DFT code", "energy_above_hull_meV_per_atom": 0, "magnetic_order": "ferromagnetic", "kind_of_order_is_decided_in_this_method": false}, "notes_on_the_results": {"notes": ["The remaining notes are on the crystal's structure and ground state.", "The magnetic order is undecided, since the lowest states are too close to rank with confidence."]}, "run_times": {"this_property": ["Our DFT code, r²SCAN+rVV10 single point with Bader charges (24 atoms, 180 k-points, spin-polarised): 1.9 min on 16 vCPUs (AMD EPYC)."]}}